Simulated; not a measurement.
{"formula": "Er3CuSnS7", "space_group": "P6_3", "property": "point defect", "of": {"defect": "interstitial H"}, "method": {"name": "HSE06 supercell at one k-point, with the atoms held where r²SCAN left them after a search in PBEsol, and corrected for its size", "program": "VASP 6.6.1, with our DFT code for the band gap and the permittivities, and pydefect 0.10.1 for the correction"}, "notes": ["Charges from +1 to −1 were calculated, in a supercell of 48 atoms whose images lie 9.6 Å apart. There, at one mean-value k-point, away from Γ, VASP relaxed twelve defect structures with PBEsol, and then, with r²SCAN, the best at each charge that the defect held. A relaxation stops, often at its first step in the second functional, once it is predicted to gain under 4 meV more in the first or 8 meV in the second, and that gain is counted. One that runs out of steps may have up to 50 meV left. The size correction (after Kumagai and Oba) uses a static permittivity of 14.8 to 16.1 by axis.", "Only its likeliest places were calculated, so a lower one may have been missed. Only the nearest neighbours are listed, so longer bonds may be left out.", "The remaining notes are on the crystal's structure and ground state.", "Er is calculated as trivalent, with its 4f electrons held in the core, so their moment and levels are left out. Its PAW file is pslibrary's, regenerated with an added f projector that was set by agreement with VASP.", "r²SCAN puts Cu's and Ag's filled d levels too high, so such a compound's gap is typically 0.6 to 1.1 eV too narrow, and can close.", "The ground state's values with spin–orbit coupling are our DFT code's without it, plus the changes that VASP finds in r²SCAN, since our DFT code can't add it with our PAW files that hold 4f electrons in the core."], "caution": "Some of these results are doubtful; see the notes after them.", "values": {"host_band_gap_eV": 2.48, "stable_charges": [1, -1], "transition_levels": [{"charges": "+1/-1", "above_valence_band_eV": 1.9, "below_conduction_band_eV": 0.58}]}, "structure": {"cell": {"a": 9.634, "c": 6.234}, "sites": [["Er", "6c", 0.1553, 0.3604, 0], ["Cu", "2a", 0, 0, 0.1217], ["Sn", "2b", "1/3", "2/3", 0.4358], ["S", "2b", "1/3", "2/3", 0.8182], ["S", "6c", 0.0817, 0.5592, 0.2521], ["S", "6c", 0.1191, 0.2628, 0.5859]], "relaxed_in": "r²SCAN", "starting_structure": "a calculated one from the Materials Project"}, "ground_state": {"method": "r²SCAN", "program": "our DFT code", "energy_above_hull_meV_per_atom": 31, "magnetic_order_without_4f_moments": "none"}, "notes_on_the_results": {"notes": ["VASP then ran HSE06 on four of the defect's structures and on the perfect cell, with the atoms held. Those are the states that were stable in r²SCAN or might become so, and the hybrid hasn't tested any other charge. The valence-band top is the perfect cell's highest level, moved by r²SCAN's step from its k-point to the true top, and the gap of 2.5 eV is HSE06's by our DFT code. These values leave out spin–orbit coupling, which narrows the ground state's gap by 0.02 eV. The 4f electrons of Er are held in the core, so any band edge, level or trapping that they would bring is left out.", "As the Fermi level rises through the gap, the defect's charge goes from +1 to −1. (+1/−1) lies 1.90 eV above the valence-band top and 0.58 eV below the conduction-band bottom. It takes more than one electron at once (negative U), and there the charge 0 lies 0.27 eV higher.", "Counting from the valence-band top, the study from r²SCAN's energies, in the same gap, has (+1/−1) at 1.84 eV.", "At a charge of +1, it has 1 S at 1.37 Å. At a charge of −1, it has 1 S at 1.41 Å.", "HSE06 often makes so wide a gap too narrow, by a few tenths of an eV or, in the widest, by over 2 eV, so levels may lie further from one edge or both than is given, and one just inside the true gap may be missed."], "on_the_method": {"known_error": "This sort of defect wasn't checked systematically, but donors' levels deeper than 0.1 eV were 0.3 eV from measured ones on average, and anion vacancies' 0.5 eV."}}, "run_times": {"this_property": ["Our DFT code, r²SCAN single point (24 atoms, 36 k-points): 29 s on 4 vCPUs (Intel Xeon).", "Our DFT code, HSE06 single point with band energies (24 atoms, 36 k-points, bands at 2 k-points): 4.6 min on 16 vCPUs (AMD EPYC).", "Our DFT code, r²SCAN single point with band energies (24 atoms, 45 k-points, bands at 4 k-points): 57 s on 4 vCPUs (Intel Xeon).", "Our DFT code, r²SCAN DFPT Γ-point phonons, permittivity and Born charges with their ground state (24 atoms, 45 k-points, 288-point k-mesh for the field's response in a reduced basis): 19 min on 16 vCPUs (AMD EPYC).", "pydefect, finite-size charge corrections, 17 runs: 2 to 3 s each on 4 vCPUs (AMD EPYC), summing to 40 s.", "Its runs, timed or not, include those on the perfect crystal, and the semilocal search for the defect's structures."]}}